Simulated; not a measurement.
{"formula": "RbTaO3", "space_group": "C2/m", "property": "Seebeck coefficient against doping and temperature", "of": {"carriers": "holes"}, "method": {"name": "Boltzmann equation at a constant relaxation time, on r²SCAN's bands with spin–orbit coupling", "program": "The DFT code and BoltzTraP2 26.3.1", "known_error": "In our only tests with gaps over 1 eV in r²SCAN, on three oxides and TiCoSb, whose gaps reach 2.2 eV, it fell short of all 14 measured coefficients, typically by a third. Our checks add no k-points between the lines that a note describes, so a value can occasionally be off by several times what they show, above all where many bands cross near an edge, as in a supercell."}, "notes": ["Each mass is that of one parabolic band with as many holes and the same conductivity or Seebeck coefficient.", "The values without an axis are for grains of all orientations side by side. In so low a symmetry the axes are the conductivity's principal ones, which are found anew at each doping and temperature.", "While one sign of carrier conducts, the coefficient depends on how the relaxation time changes with energy, and not on its length. The second set of values has scattering in proportion to the density of states, which in doped crystals missed measurements by more, nearly always falling short, and sometimes had the wrong sign.", "Doping only moves the Fermi level in the static crystal's bands, which is crude at 10²¹ per cm³. Phonon drag and polarons are left out, and whether the crystal can be so doped or so heated isn't calculated.", "The remaining notes are on the crystal's structure and ground state.", "In a wide-gap oxide of Ti, V, Nb, Ta, Mo or W, the gap in r²SCAN is typically 0 to 15% below the measured edge of absorption, by our tests."], "caution": "Some of these results are doubtful; see the notes after them.", "structure": {"cell": {"a": 9.614, "b": 8.52, "c": 8.169, "beta": 95.06}, "sites": [["Rb", "4g", 0, 0.234, 0], ["Rb", "4i", 0.3382, 0, 0.2608], ["Ta", "4h", 0, 0.1894, 0.5], ["Ta", "4i", 0.2604, 0, 0.6959], ["O", "4i", 0.1227, 0, 0.448], ["O", "4i", 0.3315, 0, 0.909], ["O", "8j", 0.1135, 0.34, 0.3977], ["O", "8j", 0.1197, 0.1672, 0.7111]], "relaxed_in": "r²SCAN", "starting_structure": "a measured one from the Crystallography Open Database"}, "values": {"net_doping_per_cm3": [1e+18, 1e+19, 1e+20, 1e+21], "seebeck_coefficient_microvolt_per_K": {"300 K": [737, 539, 340, 136], "600 K": [780, 582, 383, 183], "900 K": [819, 620, 422, 225]}, "seebeck_coefficient_with_scattering_by_density_of_states_microvolt_per_K": {"300 K": [740, 542, 344, 149], "600 K": [795, 596, 398, 200], "900 K": [825, 627, 428, 230]}, "seebeck_coefficient_by_axis_microvolt_per_K": {"best conducting": {"300 K": [738, 539, 340, 135], "600 K": [768, 570, 371, 167], "900 K": [794, 596, 397, 196]}, "second": {"300 K": [712, 513, 314, 107], "600 K": [791, 593, 399, 237], "900 K": [878, 679, 481, 285]}, "third": {"300 K": [781, 582, 383, 177], "600 K": [818, 619, 416, 187], "900 K": [828, 630, 432, 239]}}, "conductivity_over_relaxation_time_1e18_per_ohm_m_s": {"300 K": [0.0027, 0.027, 0.27, 2.3], "600 K": [0.0017, 0.017, 0.17, 1.5], "900 K": [0.0013, 0.013, 0.13, 1.2]}, "conductivity_over_relaxation_time_by_axis_1e18_per_ohm_m_s": {"best conducting": {"300 K": [0.0056, 0.056, 0.55, 4.7], "600 K": [0.0034, 0.034, 0.34, 3.0], "900 K": [0.0024, 0.024, 0.24, 2.2]}, "second": {"300 K": [0.0017, 0.017, 0.16, 1.2], "600 K": [0.00092, 0.0092, 0.091, 0.85], "900 K": [0.00089, 0.0089, 0.089, 0.9]}, "third": {"300 K": [0.00094, 0.0094, 0.094, 0.92], "600 K": [0.00084, 0.0084, 0.083, 0.74], "900 K": [0.0007, 0.007, 0.069, 0.64]}}, "fermi_level_below_the_valence_band_top_eV": {"300 K": [-0.18, -0.12, -0.06, 0.01], "600 K": [-0.4, -0.28, -0.16, -0.03], "900 K": [-0.63, -0.45, -0.27, -0.08]}, "conductivity_mass_in_electron_masses": {"300 K": [10, 10, 10, 12], "600 K": [16, 16, 17, 19], "900 K": [21, 21, 21, 23]}, "seebeck_mass_in_electron_masses": {"300 K": [6.6, 6.6, 6.5, 5.3], "600 K": [4.6, 4.6, 4.6, 4.1], "900 K": [4.1, 4.1, 4.1, 4.0]}, "highest_power_factor_over_relaxation_time_1e10_W_per_m_K2_s": {"300 K": 5.0, "600 K": 5.1, "900 K": 6.3}, "doping_at_that_power_factor_per_cm3": {"300 K": 5e+20, "600 K": 9e+20, "900 K": 1e+21}, "seebeck_coefficient_at_that_power_factor_microvolt_per_K": {"300 K": 198, "600 K": 197, "900 K": 225}, "gap_of_these_bands_eV": 4.09}, "ground_state": {"method": "r²SCAN", "program": "dft", "energy_above_hull_meV_per_atom": 0, "magnetic_order": "none"}, "notes_on_the_results": {"notes": ["The holes are so heavy that they may hop rather than move in bands, which the calculation assumes.", "The bands have a gap of 4.09 eV, against a gap of 4.12 eV without spin–orbit coupling.", "Within 0.3 eV of their top, the valence bands have maxima at the zone-boundary point k = (0.5, 0.5, 0) (one valley) and at Γ (one valley, 0.14 eV lower). Here k is in the reciprocal axes of the conventional cell. Valleys with a barrier of under 15 meV between them count as one. Where two bands cross, the interpolation can make the crossing look like a valley.", "The sums count the calculated bands' states within 1.2 eV of the band edges, with BoltzTraP2's limit on the Fermi function's argument (fd._FD_XMAX) set to 60. For the second set, our script finds the mean squared velocity at each energy in bins of 0.005 meV, on up to eight randomly shifted k-meshes.", "BoltzTraP2 interpolated the bands from 150 k-points that symmetry leaves distinct, and misses further points near the edges by about 2 meV. The crystal's lattice planes lie up to 8.1 Å apart, so each k-point near a band edge was put on a line of 16 across the zone, at right angles to those planes. As a check, the sums were repeated with lines of half as many, and with a Fourier series that is smoother from one line to the next, each time with other random shifts. That changes the given tables of Seebeck coefficients and conductivities by 2% or less, with a coefficient's size taken as at least 86 μV/K and at most 500.", "The highest power factor is sought among the dopings of 10¹⁷ to 10²¹ per cm³ that give the coefficient the carriers' own sign, and leave the Fermi level within 0.5 eV of the gap. At 900 K it is still rising at one of those limits."]}, "run_times": {"this_property": ["r²SCAN+SOC single point with band energies, 2 runs (20 atoms, 32 k-points): 18 s (bands at 42 k-points) and 29 s (bands at 40 k-points) on 16 vCPUs.", "r²SCAN+SOC single point with band energies (20 atoms, 32 k-points, bands at 114 k-points): 94 s on 16 vCPUs (Intel Xeon).", "BoltzTraP2, band interpolation and Boltzmann transport, 3 runs (20 atoms, 18 bands): from 13 s to 23 s (both of those: 150 irreducible k-points) on 4 vCPUs (AMD EPYC), summing to 55 s.", "BoltzTraP2, band interpolation and search for valleys (20 atoms, 18 bands, 42 irreducible k-points): 2 s on 4 vCPUs (AMD EPYC).", "Together these used 41 vCPU-minutes."]}}